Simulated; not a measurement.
{"formula": "Zr2Rh5Sn", "space_group": "Pbam", "property": "electric field gradients and quadrupole couplings", "method": {"name": "r²SCAN", "program": "dft", "known_error": "In our tests on 74 crystals, 83 quadrupole couplings of various elements lay typically 10% from the measured ones, and within 25% four times in five, though small ones can be far off."}, "notes": ["The gradients are for atoms at rest. Vzz is the tensor's principal value of largest size. A coupling is the size of eQVzz/h, for the isotope's tabulated quadrupole moment Q (Stone, IAEA, INDC(NDS)-0833, 2021). A site's number counts its element's sites in the structure's order.", "Spin–orbit coupling is left out, which can move the gradients at and beside Sn. In our tests it moved some heavy elements' by next to nothing, and Bi's in Bi₂Se₃ by over half."], "caution": "Some of these results are doubtful; see the notes after them.", "values": {"sites": {"Zr": {"Vzz_1e21_V_per_m2": -1.69, "asymmetry": 0.07, "Vzz_axis": "at 38° to its shortest bond (to Rh)", "isotope": "91Zr", "quadrupole_coupling_size_MHz": 7.21, "highest_NQR_line_MHz": 2.16}, "Rh1": {"Vzz_1e21_V_per_m2": -4.97, "asymmetry": 0.43}, "Rh2": {"Vzz_1e21_V_per_m2": -4.69, "asymmetry": 0.5}, "Rh3": {"Vzz_1e21_V_per_m2": -5.5, "asymmetry": 0.48}, "Sn": {"Vzz_1e21_V_per_m2": 5.3, "asymmetry": 0.75}}}, "structure": {"cell": {"a": 5.605, "b": 11.075, "c": 4.119}, "sites": [["Zr", "4g", 0.184, 0.1416, 0], ["Rh", "2b", 0, 0, 0.5], ["Rh", "4g", 0.2059, 0.3851, 0], ["Rh", "4h", 0.0584, 0.7483, 0.5], ["Sn", "2d", 0, 0.5, 0.5]], "relaxed_in": "r²SCAN", "starting_structure": "a calculated one from the Alexandria database"}, "ground_state": {"method": "r²SCAN", "program": "dft", "energy_above_hull_meV_per_atom": 0, "magnetic_order": "none"}, "notes_on_the_results": {"notes": ["Among the atoms of Zr, Vzz lies along 2 different directions.", "At Rh1, Rh2, Rh3 and Sn, a coarser mesh of k-points may change the gradient by up to a quarter, or by 0.04 × 10²¹ V/m² where it is small."]}, "run_times": {"this_property": ["r²SCAN single point with electric field gradients, 2 runs (16 atoms): 29 s (378 k-points) and 48 s (704 k-points) on 16 vCPUs (Intel Xeon)."]}}